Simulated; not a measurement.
{"formula": "C8H24Cl2N2Si4", "space_group": "P2_1/c", "property": "spin–orbit splittings at the band edges", "method": {"name": "r²SCAN with spin–orbit coupling", "program": "dft", "known_error": "In our tests on 11 semiconductors with no atom heavier than tellurium, r²SCAN's split-off energies were typically 5% under the measured ones (in Carrier and Wei, arXiv:cond-mat/0403409), while its gaps are usually too narrow, and its spin splittings have had only one test against measurement (Sakano et al., arXiv:1205.3005)."}, "notes": ["The bands, and so the gap, were made self-consistent with spin–orbit coupling, with no atom moved.", "The crystal has an inversion, which with time reversal keeps every level twofold, so no band's spins are split.", "The remaining notes are on the crystal's structure and ground state.", "In a crystal of molecules, the gap in r²SCAN+rVV10 was typically 35 to 45% narrower than by G₀W₀ in our tests."], "caution": "The crystal's structure or ground state is in some doubt; see the notes after the results.", "structure": {"cell": {"a": 6.179, "b": 13.16, "c": 11.463, "beta": 113.13}, "sites": [["N", "4e", 0.1587, 0.0057, 0.1062], ["H", "4e", 0.0169, 0.7464, 0.6204], ["H", "4e", 0.236, 0.2641, 0.5206], ["H", "4e", 0.2063, 0.1576, 0.8897], ["H", "4e", 0.1389, 0.7008, 0.3526], ["H", "4e", 0.3601, 0.1913, 0.2958], ["H", "4e", 0.3344, 0.5962, 0.4061], ["H", "4e", 0.3641, 0.7028, 0.5059], ["H", "4e", 0.3817, 0.1051, 0.5846], ["H", "4e", 0.3735, 0.1117, 0.7363], ["H", "4e", 0.4047, 0.6781, 0.7948], ["H", "4e", 0.3907, 0.6369, 0.2208], ["H", "4e", 0.4261, 0.625, 0.0758], ["Si", "4e", 0.0344, 0.5934, 0.4984], ["Si", "4e", 0.3183, 0.0055, 0.2652], ["C", "4e", 0.1107, 0.1923, 0.9419], ["C", "4e", 0.2375, 0.6535, 0.435], ["C", "4e", 0.4798, 0.1263, 0.3212], ["C", "4e", 0.4913, 0.1084, 0.6859], ["Cl", "4e", 0.0865, 0.5053, 0.8597]], "relaxed_in": "r²SCAN+rVV10", "starting_structure": "a measured one from the Crystallography Open Database"}, "values": {"r²SCAN_gap_without_the_coupling_eV": 5.42, "r²SCAN_gap_with_the_coupling_eV": 5.42, "valence_top_at": "Γ", "conduction_bottom_at": "Γ", "valence_spin_splitting_meV": 0, "valence_spin_splitting_coefficient_α_eV_Å": 0, "conduction_spin_splitting_meV": 0, "conduction_spin_splitting_coefficient_α_eV_Å": 0}, "ground_state": {"method": "r²SCAN+rVV10", "program": "dft", "energy_above_hull_meV_per_atom": 29, "magnetic_order": "none"}, "notes_on_the_results": {"notes": ["Without the coupling, neither edge is a threefold level that lies clear of the other bands, so no split-off energy is given.", "The remaining notes are on the crystal's structure and ground state.", "The crystal's relaxation moved far from the starting structure.", "Its volume ends 6% smaller than in the measured structure from which it began. The calculation leaves out thermal and zero-point expansion."]}, "run_times": {"this_property": ["r²SCAN single point, 2 runs (80 atoms): 8 s (12 k-points) and 11 s (48 k-points) on 16 vCPUs.", "r²SCAN single point with band energies, 2 runs (80 atoms, 12 k-points): 7 s (bands at 5 k-points) and 32 s (bands at 48 k-points) on 16 vCPUs.", "r²SCAN+SOC single point with band energies (80 atoms, 12 k-points, with a search for the band edges over many further k-points): 44 s on 16 vCPUs (Intel Xeon).", "Together these used 27 vCPU-minutes."]}}